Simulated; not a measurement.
{"formula": "RbSrCdCl5", "space_group": "C2/c", "property": "relaxed structure and formation energy", "method": {"name": "r²SCAN+rVV10", "program": "dft"}, "notes": ["A learned potential took the relaxation's first steps, and DFT finished it. No distortion of lower symmetry was looked for, except any that an order of spins or orbitals brings, so the crystal may be unstable against one.", "The hull is built from a list of measured and predicted phases of these elements, in the same method. Most of those were relaxed by a learned potential and then loosely by DFT, which in a few left the potential's cell as it was.", "A label such as Cl1 counts that element's sites, in the structure's order.", "The formation energy is relative to bcc Rb, fcc Sr (ferromagnetic in r²SCAN+rVV10, unlike the real metal; the moments lower that metal by about 8 meV per Sr atom), hcp Cd and Cl₂ molecules.", "Our list of phases has no other structure of this formula, so none was compared.", "The gap of a halide in r²SCAN+rVV10 is typically 25 to 35% too narrow, by our tests."], "structure": {"cell": {"a": 9.07, "b": 12.563, "c": 9.943, "beta": 111.56}, "sites": [["Rb", "4e", 0, 0.3503, 0.25], ["Sr", "4a", 0, 0, 0], ["Cd", "4e", 0, 0.6808, 0.25], ["Cl", "4e", 0, 0.0982, 0.25], ["Cl", "8f", 0.1258, 0.2073, 0.6185], ["Cl", "8f", 0.1732, 0.4351, 0.9484]], "relaxed_in": "r²SCAN+rVV10", "before_relaxation": {"source": "a calculated one from the Alexandria database", "space_group": "C2/c", "cell": {"a": 9.472, "b": 12.748, "c": 10.405, "beta": 113.27}, "sites": [["Rb", "4e", 0, 0.3416, 0.25], ["Sr", "4a", 0, 0, 0], ["Cd", "4e", 0, 0.6832, 0.25], ["Cl", "4e", 0, 0.0878, 0.25], ["Cl", "8f", 0.1191, 0.2076, 0.6197], ["Cl", "8f", 0.1779, 0.4391, 0.9321]]}}, "values": {"formation_energy_eV_per_atom": -2.148, "energy_above_hull_meV_per_atom": 95, "cohesive_energy_eV_per_atom": 3.48, "band_gap_eV": 4.64, "gap_is_direct": true, "least_direct_gap_eV": 4.64, "density_g_per_cm3": 2.92, "volume_Å3_per_atom": 32.93, "magnetic_order": "none", "dimensions_of_bonding": 3, "is_polar": false, "nearest_neighbours_Å": {"Cd–Cl": 2.47, "Sr–Cl": 2.77, "Rb–Cl": 3.17}, "neighbours": {"Rb": "9 Cl (5 at 3.17 to 3.37 and 4 at 3.86 to 4.01 Å)", "Sr": "6 Cl (2 at 2.77, 2 at 2.91 and 2 at 2.93 Å) [SrCl₆ octahedron, angles 81 to 99°]", "Cd": "4 Cl (2 at 2.47 and 2 at 2.49 Å) [CdCl₄ tetrahedron, angles 101 to 118°]", "Cl1": "2 Sr at 2.77 Å (127° apart) and 1 Rb at 3.17 Å", "Cl2": "1 Cd at 2.47 Å, 1 Sr at 2.91 Å and 2 Rb at 3.24 and 3.86 Å", "Cl3": "1 Cd at 2.49 Å, 1 Sr at 2.93 Å and 2 Rb at 3.37 and 4.01 Å"}, "lowest_mixture_of_other_formulas": [{"formula": "RbCdCl3", "space_group": "Pnma", "share_of_atoms": 0.625, "formation_energy_eV_per_atom": -1.829, "structure_is_from": "the Materials Project"}, {"formula": "SrCl2", "space_group": "Pnma", "share_of_atoms": 0.375, "formation_energy_eV_per_atom": -2.932, "structure_is_by_analogy": true}], "energy_above_that_mixture_meV_per_atom": 95}, "notes_on_the_results": {"notes": ["Through its 6 Cl, Sr shares corners with 2 Sr (Sr–Cl–Sr 127°) and 4 Cd. Through its 4 Cl, Cd shares corners with 4 Sr. That count leaves out Rb.", "The SrCl₂ in the mixture lies 9 meV per atom below a measured form, which is in space group Fm-3m (COD 1541509).", "No moments survive from a start with parallel spins.", "The band gap is direct, at Γ."], "on_the_method": {"known_error": "On compounds with a large volume per atom in our tests, it missed measured formation enthalpies by 0.06 eV per atom and volumes by 1.7% on average. Its competing phases and elements may have used any of our builds. Put on one zero, their energies agreed within 0.13 meV per atom in nine of ten, but about one magnetic run in fifty ended in another state."}}, "run_times": {"relaxation_and_ground_state": ["The learned potential PET-MAD, first guess at the structure, which DFT may not use (16 atoms): 12 s on 4 vCPUs (AMD EPYC).", "r²SCAN+rVV10 single point, 2 runs (16 atoms): 9 s (3×3×3 k-mesh, spin-polarised) and 9 s (84 k-points) on 16 vCPUs (Intel Xeon).", "r²SCAN+rVV10 relaxation (16 atoms, 3×3×3 k-mesh, 5 steps): 13 s on 16 vCPUs (Intel Xeon).", "r²SCAN+rVV10 single point with band energies (16 atoms, 3×3×3 k-mesh, bands at 51 k-points): 13 s on 16 vCPUs (Intel Xeon).", "r²SCAN+rVV10 single point with band energies (16 atoms, 3×3×3 k-mesh, bands at 5 k-points): 11 s on 4 vCPUs (Intel Xeon).", "Together these used 13 vCPU-minutes."]}}